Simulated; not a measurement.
{"formula": "Na4Sc3RuO8", "space_group": "R-3m", "property": "relaxed structure and formation energy", "method": {"name": "r²SCAN", "program": "dft", "known_error": "On oxides and halides in our tests, it missed measured formation enthalpies by 0.07 eV per atom and volumes by 1% on average. Its competing phases and elements may have used any of our builds. Put on one zero, their energies agreed within 0.13 meV per atom in nine of ten, but about one magnetic run in fifty ended in another state."}, "notes": ["A learned potential took the relaxation's first steps, and DFT finished it. No distortion of lower symmetry was looked for, except any that an order of spins or orbitals brings, so the crystal may be unstable against one.", "The hull is built from a list of measured and predicted phases of these elements, in the same method. Most of those were relaxed by a learned potential and then loosely by DFT, which in a few left the potential's cell as it was.", "In our tests the cohesive energies of 22 transition metals missed by 0.4 eV per atom on average, and a compound carries its elements' errors in proportion.", "A label such as Na1 counts that element's sites, in the structure's order.", "The formation energy is relative to bcc Na, hcp Sc (ferromagnetic in r²SCAN, unlike the real metal; the moments lower that metal by about 40 meV per Sc atom), hcp Ru and O₂ molecules.", "Our list of phases has no other structure of this formula, so none was compared.", "The calculation leaves out spin–orbit coupling, which is strong on Ru, and can change or remove the moments, and with them the order and any gap.", "r²SCAN can choose the wrong magnetic order, or give one to a crystal that really has none."], "caution": "Some of these results are doubtful; see the notes after them.", "structure": {"cell": {"a": 6.239, "c": 16.195}, "sites": [["Na", "3a", 0, 0, 0], ["Na", "9e", 0.5, 0, 0], ["Sc", "9d", 0.5, 0, 0.5], ["Ru", "3b", 0, 0, 0.5], ["O", "6c", 0, 0, 0.2345], ["O", "18h", 0.1664, 0.8336, 0.5698]], "relaxed_in": "r²SCAN", "before_relaxation": {"source": "a calculated one from the Alexandria database", "space_group": "R-3m", "cell": {"a": 6.287, "c": 16.462}, "sites": [["Na", "3a", 0, 0, 0], ["Na", "9e", 0.5, 0, 0], ["Sc", "9d", 0.5, 0, 0.5], ["Ru", "3b", 0, 0, 0.5], ["O", "6c", 0, 0, 0.2342], ["O", "18h", 0.1665, 0.8335, 0.5696]]}}, "values": {"formation_energy_eV_per_atom": -2.652, "energy_above_hull_meV_per_atom": 27, "cohesive_energy_eV_per_atom": 5.49, "band_gap_eV": 0.54, "density_g_per_cm3": 4.16, "volume_Å3_per_atom": 11.37, "magnetic_order": "antiferromagnetic", "kind_of_order_is_decided_in_this_method": true, "net_moment_μB_per_formula_unit": 0.0, "dimensions_of_bonding": 3, "is_polar": false, "nearest_neighbours_Å": {"Sc–O": 2.11, "Ru–O": 2.12, "Na–O": 2.39}, "neighbours": {"Na1": "6 O at 2.39 Å [NaO₆ octahedron, angles 82 to 98°]", "Na2": "6 O (4 at 2.39 and 2 at 2.41 Å) [NaO₆ octahedron, angles 81 to 99°]", "Sc": "6 O (2 at 2.11 and 4 at 2.13 Å) [ScO₆ octahedron, angles 85 to 95°]", "Ru": "6 O at 2.12 Å [RuO₆ octahedron, angles 86 to 94°]", "O1": "3 Sc at 2.11 Å and 3 Na at 2.41 Å", "O2": "1 Ru at 2.12 Å, 2 Sc at 2.13 Å and 3 Na at 2.39 Å"}, "shortest_distances_of_other_pairs_Å": {"Na–Na": 3.12, "Sc–Sc": 3.12, "Sc–Ru": 3.12, "Na–Sc": 3.24, "Na–Ru": 3.24}, "lowest_mixture_of_other_formulas": [{"formula": "NaScO2", "space_group": "R-3m", "share_of_atoms": 0.75, "formation_energy_eV_per_atom": -3.114, "structure_is_from": "the Materials Project"}, {"formula": "Na2RuO3", "space_group": "C2/c", "share_of_atoms": 0.188, "formation_energy_eV_per_atom": -1.533, "structure_is_from": "the Materials Project"}, {"formula": "RuO2", "space_group": "P4_2/mnm", "share_of_atoms": 0.047, "formation_energy_eV_per_atom": -1.193, "structure_is_from": "the Materials Project"}, {"formula": "Ru", "share_of_atoms": 0.016}], "energy_above_that_mixture_meV_per_atom": 27}, "notes_on_the_results": {"notes": ["Through its 6 O, Na1 shares edges with 6 Na and 6 Sc, and corners with 6 Ru. Through its 6 O, Na2 shares edges with 6 Na, 4 Sc and 2 Ru, and corners with 6 Sc. Through its 6 O, Sc shares edges with 6 Na, 4 Sc and 2 Ru, and corners with 6 Na. Through its 6 O, Ru shares edges with 6 Na and 6 Sc, and corners with 6 Na.", "Whether the band gap is direct is left open, since the calculated cell, of 32 atoms, is nearly 8 copies of a smaller one, whose bands it folds together.", "Without a U, the gap in r²SCAN of a compound with moments on an open d shell can be several times too narrow."]}, "run_times": {"relaxation_and_ground_state": ["The learned potential PET-MAD, first guess at the structure, which DFT may not use (16 atoms): 16 s on 4 vCPUs (AMD EPYC).", "r²SCAN single point, 5 runs (16 atoms): from 9 s (100 k-points, light settings) to 30 s (6×6×6 k-mesh, spin-polarised) on 4 vCPUs (Intel Xeon), summing to 91 s.", "r²SCAN single point, 4 runs (32 atoms, spin-polarised): from 13 s (50 k-points, light settings) to 66 s (108 k-points) on 16 vCPUs (Intel Xeon), summing to 2.1 min.", "r²SCAN relaxation (16 atoms, 100 k-points, spin-polarised, 5 steps): 10 s on 16 vCPUs (Intel Xeon).", "r²SCAN single point with band energies, 2 runs (32 atoms, 108 k-points, spin-polarised): 64 s (bands at 26 k-points) and 68 s (bands at 127 k-points) on 16 vCPUs (Intel Xeon).", "Together these used 79 vCPU-minutes."]}}